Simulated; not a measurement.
{"formula": "HgF", "space_group": "I4/mmm", "property": "relaxed structure and ground state", "method": {"name": "BLYP", "program": "dft", "in_general": "The crystal is relaxed with density functional theory in a plane-wave PAW code, using BLYP, a GGA functional, with spin. DFT starts from a learned potential's guess (PET-MAD or PET-OMat) where that lies near the starting structure, and from the starting structure too where the guess goes far. A few collinear magnetic orders are tried wherever a moment survives, and the relaxation keeps the starting symmetry unless such an order lowers it. All this is at 0 K, for perfectly ordered crystals, without zero-point energy, spin–orbit coupling, a Hubbard U or long-range dispersion forces."}, "caution": "Some of these results are doubtful; see the notes after them.", "values": {"volume_Å3_per_atom": 22.21, "density_g_per_cm3": 8.21, "formation_energy_eV_per_atom": -1.107, "band_gap_eV": 2.18, "least_direct_gap_eV": 2.6, "magnetic_order": "none"}, "structure": {"cell": {"a": 4.028, "c": 10.947}, "sites": [["Hg", "4e", 0, 0, 0.1182], ["F", "4e", 0, 0, 0.3142]], "relaxed_in": "BLYP", "starting_structure": "a measured one from the Crystallography Open Database", "before_relaxation": {"space_group": "I4/mmm", "cell": {"a": 3.66, "c": 10.9}, "sites": [["Hg", "4e", 0, 0, 0.111], ["F", "4e", 0, 0, 0.323]]}}, "measured": ["Measured at an unlisted temperature: a = 3.660 Å and c = 10.900 Å (Wyckoff, Crystal Structures, volume 1, 1963; COD 9008977). The relaxed volume is 21.6% larger. In the measured cell, the relaxed fractional coordinates put every atom within 0.10 Å of its measured place."], "notes_on_the_results": {"notes": ["Relaxed HgF: space group I4/mmm, 4 atoms in the primitive cell, 22.21 Å³ per atom, 8.21 g/cm³", "Neighbours: Hg has 1 F at 2.15 Å and 1 Hg at 2.59 Å (F–Hg–Hg 180°) [4 more F at 2.94 Å]. F has 1 Hg at 2.15 Å.", "The strongest bonds, judged by their lengths, form separate Hg₂F₂ groups, and the shortest contact between those is Hg–F at 2.94 Å.", "Formation energy: −1.107 eV per atom, from solid Hg (space group R-3m) and F₂ molecules.", "Magnetism: no moments survive from a start with parallel spins.", "Band gap (BLYP): 2.18 eV, indirect, from the zone-boundary point k = (0.5, 0, 0.5) to the zone-boundary point k = (0, 0, 1). The least direct gap is 2.60 eV, at the zone-boundary point k = (0, 0, 1). Here k is in the reciprocal axes of the conventional cell."], "on_the_method": {"caveats": ["Its layers, chains or molecules are all but unbound in this functional, so its volume probably depends on where the relaxation stopped."]}}, "run_times": {"this_calculation": ["BLYP single point (4 atoms, 147 k-points, spin-polarised): 2 s on 4 vCPUs (AMD EPYC).", "BLYP relaxation, 3 runs (4 atoms): from 4 s (147 k-points, 9 steps) to 8 s (512 k-points, 2 steps) on 4 vCPUs, summing to 19 s.", "BLYP single point with band energies, 2 runs (4 atoms, 128 k-points): 2 s (bands at 17 k-points) and 3 s (bands at 65 k-points) on 4 vCPUs (AMD EPYC).", "Together these used 1.7 vCPU-minutes."]}}